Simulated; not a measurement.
{"formula": "ScMnCu4Ga2", "space_group": "P4/mmm", "property": "electric field gradients and quadrupole couplings", "method": {"name": "r²SCAN", "program": "dft", "known_error": "In our tests on 74 crystals, none a known magnet or with a U, 83 quadrupole couplings lay typically 10% from the measured ones, but small ones can be far off, and in four salts with nearly degenerate d orbitals Fe's Mössbauer splittings were mostly 1.6 to 3 times too large."}, "notes": ["The gradients are for atoms at rest. Vzz is the tensor's principal value of largest size. A coupling is the size of eQVzz/h, for the isotope's tabulated quadrupole moment Q (Stone, IAEA, INDC(NDS)-0833, 2021). A site's number counts its element's sites in the structure's order.", "The gradients are those of the magnetic state, whose order, uneven filling of the orbitals or slight distortion can give a site a gradient or an asymmetry that the structure's symmetry forbids. Where it makes a site's atoms differ, the largest is given. An NQR line leaves out the hyperfine field of that order, which would split it.", "The remaining notes are on the crystal's structure and ground state.", "r²SCAN can give a metal moments that are too large, or that the real one lacks, and can choose the wrong order."], "caution": "Some of these results are doubtful; see the notes after them.", "values": {"sites": {"Sc": {"Vzz_1e21_V_per_m2": -0.71, "asymmetry": 0.0, "isotope": "45Sc", "quadrupole_coupling_size_MHz": 3.79, "highest_NQR_line_MHz": 0.811}, "Mn": {"Vzz_1e21_V_per_m2": 1.1, "asymmetry": 0.0, "isotope": "55Mn", "quadrupole_coupling_size_MHz": 8.79, "highest_NQR_line_MHz": 2.64}, "Cu": {"Vzz_1e21_V_per_m2": 0.24, "asymmetry": 0.62, "Vzz_axis": "at right angles to c", "isotope": "63Cu", "quadrupole_coupling_size_MHz": 1.29, "highest_NQR_line_MHz": 0.686}, "Ga1": {"Vzz_1e21_V_per_m2": -4.64, "asymmetry": 0.0, "isotope": "69Ga", "quadrupole_coupling_size_MHz": 19.2, "highest_NQR_line_MHz": 9.6}, "Ga2": {"Vzz_1e21_V_per_m2": 3.44, "asymmetry": 0.0, "isotope": "69Ga", "quadrupole_coupling_size_MHz": 14.2, "highest_NQR_line_MHz": 7.1}}}, "structure": {"cell": {"a": 4.274, "c": 6.02}, "sites": [["Sc", "1a", 0, 0, 0], ["Mn", "1d", 0.5, 0.5, 0.5], ["Cu", "4i", 0, 0.5, 0.2643], ["Ga", "1b", 0, 0, 0.5], ["Ga", "1c", 0.5, 0.5, 0]], "relaxed_in": "r²SCAN", "starting_structure": "a calculated one from the Open Quantum Materials Database"}, "ground_state": {"method": "r²SCAN", "program": "dft", "energy_above_hull_meV_per_atom": 58, "magnetic_order": "ferromagnetic"}, "notes_on_the_results": {"notes": ["By Löwdin's projections, Cu's d orbitals hold 9.72 electrons, and dxy + dx²−y² − (dxz + dyz)/2 − dz² is +0.01, with z along the axis of Vzz. These counts move charge from anions to cations, so they compare only between sites with like neighbours, and to about 0.03 electron. A positive imbalance makes Vzz more positive, but uneven p orbitals, which aren't counted, often outweigh it.", "At Sc, Mn, Ga1 and Ga2, a coarser mesh of k-points may change the gradient by up to a quarter, or by 0.04 × 10²¹ V/m² where it is small."]}, "run_times": {"this_property": ["r²SCAN single point with electric field gradients, 2 runs (8 atoms, spin-polarised): 35 s (1,694 k-points) and 69 s (3,528 k-points) on 16 vCPUs (AMD EPYC).", "r²SCAN single point (8 atoms, 768 k-points, spin-polarised): 88 s on 4 vCPUs (AMD EPYC).", "Together these used 34 vCPU-minutes."]}}